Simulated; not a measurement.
{"formula": "NaMg(SO4)F", "space_group": "C2/c", "property": "electric field gradients and quadrupole couplings", "method": {"name": "r²SCAN", "program": "dft", "known_error": "In our tests on 74 crystals, 83 quadrupole couplings of various elements lay typically 10% from the measured ones, and within 25% four times in five, though small ones can be far off."}, "notes": ["The gradients are for atoms at rest. Vzz is the tensor's principal value of largest size. A coupling is the size of eQVzz/h, for the isotope's tabulated quadrupole moment Q (Stone, IAEA, INDC(NDS)-0833, 2021). A site's number counts its element's sites in the structure's order.", "The remaining notes are on the crystal's structure and ground state.", "The gap in r²SCAN is typically 20 to 30% too narrow, by our tests."], "caution": "Some of these results are doubtful; see the notes after them.", "values": {"sites": {"Na": {"Vzz_1e21_V_per_m2": -1.54, "asymmetry": 0.81, "Vzz_axis": "along b (towards a neighbouring F)", "isotope": "23Na", "quadrupole_coupling_size_MHz": 3.87, "highest_NQR_line_MHz": 2.14}, "Mg": {"Vzz_1e21_V_per_m2": -2.74, "asymmetry": 0.28, "isotope": "25Mg", "quadrupole_coupling_size_MHz": 13.2, "highest_NQR_line_MHz": 3.9}, "S": {"Vzz_1e21_V_per_m2": 0.46, "asymmetry": 0.51, "isotope": "33S", "quadrupole_coupling_size_MHz": 0.773, "highest_NQR_line_MHz": 0.403}, "O1": {"Vzz_1e21_V_per_m2": 14.2, "asymmetry": 0.03, "isotope": "17O", "quadrupole_coupling_size_MHz": 8.79, "highest_NQR_line_MHz": 2.64}, "O2": {"Vzz_1e21_V_per_m2": 14.1, "asymmetry": 0.03, "isotope": "17O", "quadrupole_coupling_size_MHz": 8.74, "highest_NQR_line_MHz": 2.62}, "F": {"Vzz_1e21_V_per_m2": 4.31, "asymmetry": 0.57}}}, "structure": {"cell": {"a": 6.633, "b": 8.569, "c": 7.043, "beta": 114.13}, "sites": [["Na", "4e", 0, 0.3305, 0.25], ["Mg", "4a", 0, 0, 0], ["S", "4e", 0, 0.677, 0.25], ["O", "8f", 0.0994, 0.2238, 0.638], ["O", "8f", 0.1697, 0.4252, 0.9015], ["F", "4e", 0, 0.0791, 0.25]], "relaxed_in": "r²SCAN", "starting_structure": "a calculated one from the Materials Project"}, "ground_state": {"method": "r²SCAN", "program": "dft", "energy_above_hull_meV_per_atom": 0, "magnetic_order": "none"}, "notes_on_the_results": {"notes": ["Where the asymmetry is near 1, Vzz's sign and axis say little."]}, "run_times": {"this_property": ["r²SCAN single point with electric field gradients (16 atoms, 245 k-points): 6 s on 16 vCPUs (AMD EPYC)."]}}